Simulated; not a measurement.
{"material": "amorphous SiO₂/largely crystalline HfO₂ with an oxide layer of 50% Pr and 50% W", "family": "dipole layers between amorphous silica and largely crystalline hafnia", "design": {"dopant": "Pr", "codopant": "W", "share": 50}, "added_cations_1e14_per_cm2": {"Pr": 3.63, "W": 3.63}, "method": "Learned potentials made this structure. NEP89 quenched the two films, and PET-MAD relaxed them, and then, with every mass set to 25 u, melted the middle of the stack at 5000 K, held it at 3200 K for 4.5 ps, cooled it to 1400 K in 9 ps and then to 100 K, and relaxed it. r²SCAN in our DFT code at 500 eV (PAW, Γ point, dipole correction) then relaxed it for up to 12 steps, towards 0.12 eV/Å. Atoms tagged 0 stayed where the potentials put them, and those tagged 2 moved as one body. The undoped stacks' and crystalline oxides' values were calculated beforehand in our DFT code, with the same PAW files. A threshold shift is the vacuum step of a blank, which is the same stack with a layer of HfO₂, less this stack's. The learned potential is poor for open 4f shells, so it melted La in place of Pr, and only the DFT relaxation tells the two apart. There Pr is trivalent, with its 4f electrons held in the core, so their levels are left out of the gap.", "check_against_measurements": "This method missed its check: for six elements, differences between mean shifts were 0.32 V off, where 0.25 was allowed and predicting no change gives 0.44. That supports a large change's direction, and not its size. The other quantities are unchecked. No measured shift was compared for Pr. No measured shift was compared for W.", "limits": "There is no silicon channel, gate metal or fixed charge, and the layer was put at the interface by hand. The potentials have no explicit long-range electrostatics. PET-MAD's energies favour large dipoles more than r²SCAN's do, so it probably exaggerates differences between layers. The slab's free faces can set its gap. The melt's height is fixed by an assumed volume for each oxide, which the added thickness mostly repeats.", "note": "This is one small glass. Its step scatters from glass to glass by 0.6 to 1.2 V, depending on the layer, so only the mean of many is a prediction. A state's shares are as our DFT code divides it among the atoms, and another division would give other shares.", "caution": "Some of these results are doubtful; see the notes after them.", "zero_of_the_shifts": "The blank only adds HfO₂ to HfO₂, which should shift nothing, yet its vacuum step lies 0.26 ± 0.05 V from that of the stack with no layer, for an unknown cause. So the zero of these shifts is unsure by about that much, and those from the blank were mostly more negative than the measured ones.", "threshold_shift_of_all_cells_V": {"mean": -0.408, "standard_error": 0.081, "cells": 127, "mean_from_the_stack_with_no_layer": -0.145}, "r2SCAN": {"vacuum_step_hafnia_less_silica_eV": -1.597, "slab_gap_eV": 3.267, "highest_filled_state_shares": {"O": 0.96, "Si": 0.0, "Hf": 0.04, "W": 0.0, "Pr": 0.0}, "lowest_empty_state_shares": {"O": 0.39, "Si": 0.0, "Hf": 0.03, "W": 0.56, "Pr": 0.02}, "threshold_shift_V": -0.407, "largest_force_left_eV_per_angstrom": 0.116, "dopants": {"Pr": {"effective_coordination_number": 6.36, "oxygen_bond_angstrom": 2.44, "share_of_its_oxygens_on_Si": 0.36, "share_of_its_oxygens_on_Hf": 0.4}, "W": {"effective_coordination_number": 4.65, "oxygen_bond_angstrom": 1.848, "share_of_its_oxygens_on_Si": 0.1, "share_of_its_oxygens_on_Hf": 0.57}}, "Si_O_Si_bridges": 44, "oxygens_on_one_Si": 8, "O_O_bonds": 0}, "structure_from_the_learned_potentials": {"cell_angstrom": [10.5, 10.5, 31.0], "elements": "O O Si O Si Si Si O O O O Si O O O O O O O Si O Si O Si O Si Si O O Si O Si O O O O O Si O O Si O Si Si O O Si O O O O Si Si O O O Si O Si O O O O O O O O Si O Si Si O Hf O O Hf O Hf O O Hf O Hf O O O O O Hf Hf O O Hf O O O O Hf O O Hf O O O O O O O Hf Hf O O O O Hf O Hf O Hf Hf O O Hf Hf Hf O O Hf O O Hf O Hf O O O O Hf O Hf O O O O O O W W O O Pr O O W Pr O O O O O O O W O O Pr Pr O O O", "tags": "01110001101101101001010101101101101111000100010111111011000110001001110122111111122221211221121121211211112212212122222112221121222221112211212111111111111111111111111111", "positions_angstrom": [[1.367, 3.552, 9.396], [2.083, 5.715, 11.156], [8.736, 5.796, 10.768], [5.256, 5.846, 11.098], [2.68, 0.043, 7.6], [1.785, 3.06, 7.899], [7.221, 2.867, 6.284], [4.979, 1.364, 13.021], [7.567, 0.261, 11.828], [1.906, 1.447, 7.832], [6.774, 8.181, 11.394], [4.395, 0.005, 12.375], [5.672, 4.278, 8.987], [0.476, 10.408, 15.493], [5.745, 6.892, 13.509], [3.459, 10.0, 8.946], [9.538, 2.153, 16.041], [0.466, 3.497, 6.974], [2.461, 7.602, 8.926], [8.31, 1.156, 12.904], [6.526, 1.433, 5.883], [4.438, 7.791, 14.052], [8.234, 2.994, 7.636], [6.774, 9.733, 10.889], [9.153, 5.465, 6.906], [6.298, 6.747, 11.978], [9.275, 3.724, 15.371], [6.089, 9.77, 7.117], [5.241, 10.21, 11.001], [5.827, 2.736, 12.99], [8.081, 5.749, 9.225], [10.46, 8.523, 11.082], [2.878, 0.171, 11.936], [5.876, 3.805, 6.497], [9.847, 9.624, 12.022], [9.631, 7.148, 10.82], [7.644, 5.854, 11.955], [2.086, 4.122, 10.764], [10.291, 7.312, 8.22], [7.688, 7.738, 7.695], [4.943, 3.433, 7.808], [2.875, 0.199, 14.759], [8.811, 6.591, 8.027], [9.366, 3.856, 6.754], [3.839, 0.305, 6.453], [3.692, 7.997, 11.026], [5.399, 0.698, 6.849], [3.647, 3.746, 10.655], [9.927, 3.886, 13.883], [5.632, 8.744, 18.119], [4.665, 9.274, 13.447], [2.574, 7.12, 11.832], [10.177, 3.476, 12.33], [5.242, 8.067, 8.907], [9.579, 4.465, 11.198], [1.273, 3.361, 11.987], [3.756, 8.474, 9.478], [8.5, 3.417, 5.365], [6.584, 8.789, 8.284], [6.032, 3.299, 11.459], [3.17, 7.024, 13.334], [1.533, 9.385, 7.304], [3.312, 3.668, 7.597], [7.314, 9.8, 9.333], [7.361, 2.34, 13.429], [0.505, 9.265, 9.697], [5.182, 1.82, 8.04], [9.466, 0.514, 15.717], [9.656, 1.908, 12.272], [5.175, 4.312, 10.551], [1.046, 8.33, 8.483], [1.271, 8.068, 11.967], [8.41, 9.768, 24.101], [4.912, 0.704, 25.628], [10.046, 4.385, 20.089], [10.217, 8.191, 21.446], [10.383, 9.538, 19.905], [4.969, 5.685, 20.342], [7.155, 7.24, 16.176], [4.807, 3.333, 17.963], [10.068, 2.894, 21.452], [10.157, 5.636, 23.82], [1.406, 4.517, 24.105], [3.16, 0.38, 23.816], [3.158, 5.628, 23.81], [6.639, 6.995, 20.019], [10.16, 0.386, 23.808], [1.412, 4.228, 18.314], [1.465, 0.348, 20.191], [6.66, 7.104, 25.202], [1.408, 0.702, 25.629], [3.755, 7.248, 19.735], [3.948, 7.85, 17.787], [1.405, 3.145, 25.579], [0.442, 6.796, 16.01], [2.801, 1.961, 19.553], [4.905, 3.146, 25.583], [0.515, 2.533, 17.766], [3.158, 3.102, 23.623], [10.269, 1.844, 19.567], [6.656, 3.042, 21.542], [8.407, 5.956, 25.635], [4.925, 6.928, 21.904], [1.906, 2.159, 16.384], [1.354, 4.307, 21.891], [10.143, 6.876, 19.779], [10.158, 8.359, 23.622], [6.659, 8.357, 23.618], [6.645, 8.206, 21.641], [10.16, 7.106, 25.207], [4.909, 5.955, 25.624], [5.039, 9.495, 21.921], [10.16, 3.11, 23.621], [8.251, 1.843, 21.269], [3.16, 7.101, 25.198], [3.159, 8.354, 23.614], [10.16, 1.853, 25.203], [6.661, 0.385, 23.811], [6.66, 1.851, 25.206], [3.074, 3.074, 21.426], [2.416, 9.043, 16.989], [8.41, 0.703, 25.629], [1.409, 9.768, 24.1], [3.159, 1.851, 25.207], [1.287, 5.546, 20.127], [8.8, 0.365, 14.244], [8.408, 8.398, 25.575], [3.29, 8.368, 21.414], [4.908, 8.396, 25.572], [8.411, 3.144, 25.577], [4.908, 4.513, 24.104], [6.66, 5.632, 23.813], [8.409, 4.52, 24.107], [6.278, 1.146, 18.739], [8.288, 9.513, 21.775], [8.4, 4.27, 22.01], [1.411, 8.396, 25.573], [4.91, 9.767, 24.1], [1.55, 7.082, 21.432], [8.414, 5.647, 20.294], [1.411, 5.955, 25.63], [4.878, 4.221, 22.021], [6.654, 3.106, 23.626], [6.667, 4.42, 20.119], [1.424, 9.572, 21.964], [8.499, 7.004, 21.778], [4.63, 1.829, 18.776], [1.397, 5.508, 16.788], [5.265, 6.19, 17.931], [5.212, 3.824, 13.961], [8.306, 0.247, 19.489], [8.235, 8.508, 18.576], [4.95, 2.098, 20.713], [7.001, 7.331, 17.915], [1.056, 0.205, 13.063], [1.074, 0.473, 17.99], [10.415, 4.258, 16.445], [8.057, 5.854, 18.259], [1.881, 6.653, 18.181], [1.372, 1.799, 21.653], [3.936, 0.721, 17.41], [3.19, 4.66, 20.166], [2.393, 0.346, 16.43], [8.898, 10.361, 17.034], [7.834, 4.268, 15.597], [5.698, 5.158, 15.666], [0.019, 8.528, 17.675], [2.84, 5.192, 15.902], [4.373, 7.556, 15.64], [2.998, 9.664, 19.867]]}, "structure_after_r2SCAN": {"cell_angstrom": [10.5, 10.5, 31.0], "elements": "O O Si O Si Si Si O O O O Si O O O O O O O Si O Si O Si O Si Si O O Si O Si O O O O O Si O O Si O Si Si O O Si O O O O Si Si O O O Si O Si O O O O O O O O Si O Si Si O Hf O O Hf O Hf O O Hf O Hf O O O O O Hf Hf O O Hf O O O O Hf O O Hf O O O O O O O Hf Hf O O O O Hf O Hf O Hf Hf O O Hf Hf Hf O O Hf O O Hf O Hf O O O O Hf O Hf O O O O O O W W O O Pr O O W Pr O O O O O O O W O O Pr Pr O O O", "tags": "01110001101101101001010101101101101111000100010111111011000110001001110122111111122221211221121121211211112212212122222112221121222221112211212111111111111111111111111111", "positions_angstrom": [[1.367, 3.552, 9.396], [2.099, 5.704, 11.116], [8.732, 5.916, 10.747], [5.256, 5.896, 11.051], [2.68, 0.043, 7.6], [1.785, 3.06, 7.899], [7.221, 2.867, 6.284], [4.959, 1.464, 12.956], [7.612, 0.295, 11.833], [1.906, 1.447, 7.832], [6.761, 8.23, 11.385], [4.368, 0.116, 12.293], [5.672, 4.278, 8.987], [0.599, 10.86, 15.377], [5.728, 6.959, 13.455], [3.459, 10.0, 8.946], [9.688, 2.623, 15.751], [0.466, 3.497, 6.974], [2.461, 7.602, 8.926], [8.278, 1.28, 12.887], [6.526, 1.433, 5.883], [4.416, 7.877, 13.922], [8.234, 2.994, 7.636], [6.787, 9.783, 10.888], [9.153, 5.465, 6.906], [6.302, 6.782, 11.941], [9.307, 4.163, 15.18], [6.089, 9.77, 7.117], [5.268, 10.293, 10.962], [5.787, 2.848, 13.031], [8.081, 5.749, 9.225], [10.476, 8.621, 11.119], [2.874, 0.271, 11.782], [5.876, 3.805, 6.497], [9.996, 9.806, 12.046], [9.497, 7.339, 10.824], [7.646, 5.883, 11.939], [2.112, 4.122, 10.743], [10.291, 7.312, 8.22], [7.688, 7.738, 7.695], [4.943, 3.433, 7.808], [2.974, 0.654, 14.571], [8.811, 6.591, 8.027], [9.366, 3.856, 6.754], [3.839, 0.305, 6.453], [3.681, 8.023, 11.021], [5.399, 0.698, 6.849], [3.668, 3.742, 10.65], [9.926, 4.288, 13.684], [5.722, 9.201, 17.661], [4.591, 9.369, 13.354], [2.555, 7.12, 11.793], [10.172, 3.652, 12.228], [5.242, 8.067, 8.907], [9.679, 4.623, 11.053], [1.272, 3.35, 11.96], [3.756, 8.474, 9.478], [8.5, 3.417, 5.365], [6.584, 8.789, 8.284], [6.051, 3.4, 11.501], [3.169, 7.039, 13.281], [1.533, 9.385, 7.304], [3.312, 3.668, 7.597], [7.314, 9.8, 9.333], [7.312, 2.417, 13.457], [0.505, 9.265, 9.697], [5.182, 1.82, 8.04], [9.6, 0.977, 15.603], [9.578, 2.116, 12.241], [5.184, 4.348, 10.547], [1.046, 8.33, 8.483], [1.231, 7.996, 11.939], [8.568, 10.505, 23.883], [5.07, 1.44, 25.411], [10.208, 5.101, 19.918], [10.384, 8.863, 21.242], [10.567, 10.188, 19.703], [5.112, 6.393, 20.086], [7.171, 7.536, 15.911], [5.266, 3.669, 17.811], [10.21, 3.607, 21.241], [10.315, 6.373, 23.602], [1.563, 5.254, 23.887], [3.318, 1.117, 23.599], [3.316, 6.364, 23.593], [6.794, 7.727, 19.769], [10.318, 1.122, 23.591], [1.454, 4.776, 18.092], [1.631, 1.051, 20.02], [6.818, 7.84, 24.984], [1.566, 1.439, 25.412], [3.83, 7.973, 19.517], [4.038, 8.281, 17.503], [1.563, 3.881, 25.362], [0.505, 7.386, 15.822], [2.976, 2.653, 19.344], [5.062, 3.882, 25.366], [0.624, 3.075, 17.517], [3.315, 3.838, 23.405], [10.405, 2.509, 19.355], [6.797, 3.759, 21.345], [8.565, 6.693, 25.418], [5.084, 7.663, 21.657], [1.998, 2.684, 16.108], [1.535, 5.032, 21.677], [10.299, 7.57, 19.547], [10.316, 9.096, 23.405], [6.816, 9.094, 23.401], [6.788, 8.913, 21.421], [10.317, 7.843, 24.99], [5.067, 6.691, 25.407], [5.209, 10.214, 21.739], [10.318, 3.846, 23.404], [8.387, 2.579, 21.011], [3.318, 7.838, 24.98], [3.317, 9.09, 23.396], [10.318, 2.589, 24.985], [6.818, 1.121, 23.594], [6.818, 2.587, 24.989], [3.235, 3.798, 21.208], [2.582, 9.602, 16.859], [8.568, 1.439, 25.411], [1.567, 10.504, 23.883], [3.317, 2.587, 24.99], [1.452, 6.245, 19.906], [8.847, 0.562, 14.236], [8.566, 9.134, 25.357], [3.468, 9.099, 21.206], [5.066, 9.132, 25.355], [8.569, 3.881, 25.359], [5.066, 5.249, 23.886], [6.818, 6.369, 23.595], [8.567, 5.256, 23.889], [6.256, 1.264, 18.851], [8.446, 10.229, 21.523], [8.546, 4.983, 21.803], [1.569, 9.133, 25.356], [5.068, 10.503, 23.883], [1.702, 7.787, 21.209], [8.562, 6.341, 20.079], [1.569, 6.692, 25.413], [5.016, 4.96, 21.799], [6.812, 3.842, 23.408], [6.809, 5.13, 19.932], [1.564, 10.275, 21.754], [8.645, 7.716, 21.563], [4.789, 2.256, 18.694], [1.397, 6.031, 16.558], [5.37, 6.64, 17.856], [5.186, 3.916, 14.025], [8.518, 0.882, 19.349], [8.377, 9.058, 18.16], [5.096, 2.784, 20.577], [7.126, 7.859, 17.628], [1.088, 0.636, 12.936], [1.299, 1.073, 17.838], [10.417, 4.787, 16.234], [8.188, 6.39, 18.065], [2.013, 7.174, 17.929], [1.518, 2.526, 21.445], [4.102, 1.31, 17.17], [3.344, 5.343, 19.902], [2.564, 0.908, 16.248], [9.132, 11.055, 17.042], [7.844, 4.606, 15.438], [5.719, 5.394, 15.671], [0.217, 9.136, 17.532], [2.769, 5.564, 15.637], [4.366, 7.712, 15.514], [3.294, 10.55, 19.803]]}, "notes_on_the_results": {"known_limit": "Where our DFT code holds a lanthanide's 4f shell in the core, it uses pslibrary's PAW files with an added f projector. That projector was set by agreement with VASP, so a repeat in VASP isn't wholly independent. "}, "run_times": ["melt and quench of 2 cells with the learned potential PET-MAD, 64 runs (170 atoms): 2,576 to 5,684 s each on 4 vCPUs (AMD EPYC, Intel Xeon).", "r²SCAN relaxation in our DFT code, 128 runs (170 atoms): 158 to 1,750 s each on 16 vCPUs (AMD EPYC, Intel Xeon).", "HSE06 single point in our DFT code, 4 runs (170 atoms): 580 to 999 s each on 16 vCPUs (AMD EPYC, Intel Xeon)."]}